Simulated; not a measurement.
{"material": "amorphous B₀.₉Hf₀.₁O₁.₅₅ on GaN", "family": "amorphous insulators on GaN and silicon carbide", "design": {"channel": "GaN", "host": "B", "guest": "Hf", "share": 0.1, "nitrogen": 0}, "what": "one periodic stack of amorphous B₀.₉Hf₀.₁O₁.₅₅ and GaN(0001), with two interfaces", "formula": "Ga120Hf5B46H18N120O88", "method": "Quenched from the melt with the learned potential PET-MAD, and partly relaxed in r²SCAN with the channel's inner planes held. The barriers use this stack's line-up, HSE06 edges for the channel, and dielectric-dependent PBE0 edges for the vibrating glass. The channel is two mirrored halves, whose backs are capped with hydrogen and face each other across a gap.", "check_against_measurements": {"summary": "Barriers for holes were compared with 18 photoemission values from three groups, mostly of simple oxides on GaN. A change of insulator within one group's values was 0.63 eV off, against 1.03 eV for predicting no change, but among the metal oxides alone it was hardly better than predicting no change. Barriers for electrons failed the same check (1.6 eV off, no better than no change), and oxynitrides, the interface's own dipole and the other properties are unchecked.", "properties": {"barrier for holes": {"bar": "missed, with an error in a change of 0.63 eV, where 0.5 was allowed and predicting no change gives 1.03", "least_change_taken_as_resolved": "0.65 eV"}}, "failed": {"barrier for electrons": "an error in a change of 1.63 eV, against a bar of 0.50 and 1.60 for predicting no change"}}, "caveats": ["The hybrid's gaps of these glasses can miss those of real films by about 2 eV either way. Silica's is 9.9 eV against a measured 8.9 (Afanas'ev and Stesmans, 2000), and MgO's barriers on GaN are 2.3 eV for holes and 0.1 for electrons, against a measured 1.2 and 2.8 (Supardan and colleagues, 2019)."], "caution": "Some of these results are doubtful; see the notes after them.", "quench_ps": 13.8, "barriers_ev": {"electrons": 4.942, "holes": 1.374}, "r2scan_gap_at_one_k_point_ev": 1.36, "largest_force_left_ev_angstrom": 0.164, "structure_from_learned_potential": {"lattice_angstrom": [[9.567, 5.524, 0.0], [-9.567, 5.524, 0.0], [0.0, 0.0, 46.251]], "sites_fractional": [["Ga", 0.9954, 0.4925, 0.6056], ["Ga", 0.1661, 0.8301, 0.6047], ["Ga", 0.9931, 0.9874, 0.6086], ["Ga", 0.1636, 0.3278, 0.6059], ["Ga", 0.3381, 0.6655, 0.6068], ["Ga", 0.3294, 0.1706, 0.6049], ["Ga", 0.4953, 0.5029, 0.6074], ["Ga", 0.6662, 0.839, 0.6019], ["Ga", 0.5028, 0.0137, 0.6081], ["Ga", 0.6657, 0.3367, 0.6042], ["Ga", 0.8278, 0.6595, 0.6079], ["Ga", 0.8273, 0.1604, 0.6055], ["N", 0.1673, 0.6621, 0.594], ["N", 0.331, 0.0018, 0.5928], ["N", 0.1565, 0.1566, 0.5926], ["N", 0.3283, 0.4968, 0.5917], ["N", 0.5, 0.8433, 0.5935], ["N", 0.4976, 0.3373, 0.5928], ["N", 0.6648, 0.6693, 0.5936], ["N", 0.8364, 0.9979, 0.5916], ["N", 0.6661, 0.171, 0.5917], ["N", 0.8334, 0.4991, 0.5913], ["N", 0.9963, 0.8238, 0.5931], ["N", 0.9963, 0.3257, 0.5927], ["Ga", 0.1668, 0.6656, 0.5508], ["Ga", 0.3335, 0.0005, 0.5504], ["Ga", 0.1645, 0.1648, 0.5505], ["Ga", 0.3327, 0.4994, 0.5502], ["Ga", 0.4991, 0.8351, 0.5504], ["Ga", 0.4996, 0.3342, 0.5503], ["Ga", 0.6667, 0.666, 0.5505], ["Ga", 0.8353, 0.0006, 0.5497], ["Ga", 0.6664, 0.167, 0.55], ["Ga", 0.8337, 0.5002, 0.5499], ["Ga", 0.999, 0.8321, 0.5508], ["Ga", 0.9998, 0.3321, 0.5504], ["N", 0.0, 0.5, 0.5366], ["N", 0.1667, 0.8333, 0.5366], ["N", 0.0, 0.0, 0.5366], ["N", 0.1667, 0.3333, 0.5366], ["N", 0.3333, 0.6667, 0.5366], ["N", 0.3333, 0.1667, 0.5366], ["N", 0.5, 0.5, 0.5366], ["N", 0.6667, 0.8333, 0.5366], ["N", 0.5, 0.0, 0.5366], ["N", 0.6667, 0.3333, 0.5366], ["N", 0.8333, 0.6667, 0.5366], ["N", 0.8333, 0.1667, 0.5366], ["Ga", 0.0, 0.5, 0.4943], ["Ga", 0.1667, 0.8333, 0.4943], ["Ga", 0.0, 0.0, 0.4943], ["Ga", 0.1667, 0.3333, 0.4943], ["Ga", 0.3333, 0.6667, 0.4943], ["Ga", 0.3333, 0.1667, 0.4943], ["Ga", 0.5, 0.5, 0.4943], ["Ga", 0.6667, 0.8333, 0.4943], ["Ga", 0.5, 0.0, 0.4943], ["Ga", 0.6667, 0.3333, 0.4943], ["Ga", 0.8333, 0.6667, 0.4943], ["Ga", 0.8333, 0.1667, 0.4943], ["N", 0.1667, 0.6667, 0.4805], ["N", 0.3333, 1.0, 0.4805], ["N", 0.1667, 0.1667, 0.4805], ["N", 0.3333, 0.5, 0.4805], ["N", 0.5, 0.8333, 0.4805], ["N", 0.5, 0.3333, 0.4805], ["N", 0.6667, 0.6667, 0.4805], ["N", 0.8333, 1.0, 0.4805], ["N", 0.6667, 0.1667, 0.4805], ["N", 0.8333, 0.5, 0.4805], ["N", 0.0, 0.8333, 0.4805], ["N", 1.0, 0.3333, 0.4805], ["Ga", 0.1667, 0.6667, 0.4382], ["Ga", 0.3333, 1.0, 0.4382], ["Ga", 0.1667, 0.1667, 0.4382], ["Ga", 0.3333, 0.5, 0.4382], ["Ga", 0.5, 0.8333, 0.4382], ["Ga", 0.5, 0.3333, 0.4382], ["Ga", 0.6667, 0.6667, 0.4382], ["Ga", 0.8333, 1.0, 0.4382], ["Ga", 0.6667, 0.1667, 0.4382], ["Ga", 0.8333, 0.5, 0.4382], ["Ga", 0.0, 0.8333, 0.4382], ["Ga", 1.0, 0.3333, 0.4382], ["N", 0.0, 0.5, 0.4243], ["N", 0.1667, 0.8333, 0.4243], ["N", 0.0, 0.0, 0.4243], ["N", 0.1667, 0.3333, 0.4243], ["N", 0.3333, 0.6667, 0.4243], ["N", 0.3333, 0.1667, 0.4243], ["N", 0.5, 0.5, 0.4243], ["N", 0.6667, 0.8333, 0.4243], ["N", 0.5, 0.0, 0.4243], ["N", 0.6667, 0.3333, 0.4243], ["N", 0.8333, 0.6667, 0.4243], ["N", 0.8333, 0.1667, 0.4243], ["Ga", 0.0, 0.5, 0.382], ["Ga", 0.1667, 0.8333, 0.382], ["Ga", 0.0, 0.0, 0.382], ["Ga", 0.1667, 0.3333, 0.382], ["Ga", 0.3333, 0.6667, 0.382], ["Ga", 0.3333, 0.1667, 0.382], ["Ga", 0.5, 0.5, 0.382], ["Ga", 0.6667, 0.8333, 0.382], ["Ga", 0.5, 0.0, 0.382], ["Ga", 0.6667, 0.3333, 0.382], ["Ga", 0.8333, 0.6667, 0.382], ["Ga", 0.8333, 0.1667, 0.382], ["N", 0.1667, 0.6667, 0.3682], ["N", 0.3333, 1.0, 0.3682], ["N", 0.1667, 0.1667, 0.3682], ["N", 0.3333, 0.5, 0.3682], ["N", 0.5, 0.8333, 0.3682], ["N", 0.5, 0.3333, 0.3682], ["N", 0.6667, 0.6667, 0.3682], ["N", 0.8333, 1.0, 0.3682], ["N", 0.6667, 0.1667, 0.3682], ["N", 0.8333, 0.5, 0.3682], ["N", 0.0, 0.8333, 0.3682], ["N", 1.0, 0.3333, 0.3682], ["H", 0.3333, 1.0, 0.3461], ["H", 0.1667, 0.1667, 0.3461], ["H", 0.3333, 0.5, 0.3461], ["H", 0.5, 0.8333, 0.3461], ["H", 0.6667, 0.6667, 0.3461], ["H", 0.6667, 0.1667, 0.3461], ["H", 0.8333, 0.5, 0.3461], ["H", 0.0, 0.8333, 0.3461], ["H", 1.0, 0.3333, 0.3461], ["Ga", 0.0018, 0.4995, 0.0007], ["Ga", 0.163, 0.8261, 0.9964], ["Ga", 0.0024, 0.9966, 0.9989], ["Ga", 0.1631, 0.3359, 0.9993], ["Ga", 0.3379, 0.6664, 0.0009], ["Ga", 0.331, 0.1647, 0.0063], ["Ga", 0.507, 0.5038, 0.9992], ["Ga", 0.6713, 0.8361, 0.9997], ["Ga", 0.4968, 0.991, 0.9995], ["Ga", 0.6717, 0.3307, 0.9994], ["Ga", 0.8348, 0.6652, 0.0036], ["Ga", 0.8363, 0.167, 0.9996], ["N", 0.1703, 0.6654, 0.0135], ["N", 0.3282, 0.9959, 0.013], ["N", 0.1661, 0.169, 0.0132], ["N", 0.3373, 0.4958, 0.0131], ["N", 0.5039, 0.8313, 0.0148], ["N", 0.5016, 0.333, 0.0126], ["N", 0.6667, 0.6672, 0.0142], ["N", 0.839, 0.0016, 0.0133], ["N", 0.6633, 0.1599, 0.0126], ["N", 0.8337, 0.4959, 0.0148], ["N", 0.0028, 0.8313, 0.0144], ["N", 0.9992, 0.3337, 0.0158], ["Ga", 0.1669, 0.6665, 0.0557], ["Ga", 0.3321, 0.9972, 0.0562], ["Ga", 0.1646, 0.1672, 0.0564], ["Ga", 0.3336, 0.499, 0.0557], ["Ga", 0.5008, 0.833, 0.0563], ["Ga", 0.5018, 0.335, 0.0564], ["Ga", 0.6662, 0.6673, 0.0564], ["Ga", 0.8343, 0.0005, 0.0557], ["Ga", 0.6665, 0.1654, 0.0555], ["Ga", 0.834, 0.499, 0.0566], ["Ga", 0.0016, 0.8338, 0.0561], ["Ga", 0.9997, 0.3335, 0.0567], ["N", 0.0, 0.5, 0.07], ["N", 0.1667, 0.8333, 0.07], ["N", 0.0, 0.0, 0.07], ["N", 0.1667, 0.3333, 0.07], ["N", 0.3333, 0.6667, 0.07], ["N", 0.3333, 0.1667, 0.07], ["N", 0.5, 0.5, 0.07], ["N", 0.6667, 0.8333, 0.07], ["N", 0.5, 0.0, 0.07], ["N", 0.6667, 0.3333, 0.07], ["N", 0.8333, 0.6667, 0.07], ["N", 0.8333, 0.1667, 0.07], ["Ga", 0.0, 0.5, 0.1123], ["Ga", 0.1667, 0.8333, 0.1123], ["Ga", 0.0, 0.0, 0.1123], ["Ga", 0.1667, 0.3333, 0.1123], ["Ga", 0.3333, 0.6667, 0.1123], ["Ga", 0.3333, 0.1667, 0.1123], ["Ga", 0.5, 0.5, 0.1123], ["Ga", 0.6667, 0.8333, 0.1123], ["Ga", 0.5, 0.0, 0.1123], ["Ga", 0.6667, 0.3333, 0.1123], ["Ga", 0.8333, 0.6667, 0.1123], ["Ga", 0.8333, 0.1667, 0.1123], ["N", 0.1667, 0.6667, 0.1261], ["N", 0.3333, 1.0, 0.1261], ["N", 0.1667, 0.1667, 0.1261], ["N", 0.3333, 0.5, 0.1261], ["N", 0.5, 0.8333, 0.1261], ["N", 0.5, 0.3333, 0.1261], ["N", 0.6667, 0.6667, 0.1261], ["N", 0.8333, 1.0, 0.1261], ["N", 0.6667, 0.1667, 0.1261], ["N", 0.8333, 0.5, 0.1261], ["N", 0.0, 0.8333, 0.1261], ["N", 1.0, 0.3333, 0.1261], ["Ga", 0.1667, 0.6667, 0.1685], ["Ga", 0.3333, 1.0, 0.1685], ["Ga", 0.1667, 0.1667, 0.1685], ["Ga", 0.3333, 0.5, 0.1685], ["Ga", 0.5, 0.8333, 0.1685], ["Ga", 0.5, 0.3333, 0.1685], ["Ga", 0.6667, 0.6667, 0.1685], ["Ga", 0.8333, 1.0, 0.1685], ["Ga", 0.6667, 0.1667, 0.1685], ["Ga", 0.8333, 0.5, 0.1685], ["Ga", 0.0, 0.8333, 0.1685], ["Ga", 1.0, 0.3333, 0.1685], ["N", 0.0, 0.5, 0.1823], ["N", 0.1667, 0.8333, 0.1823], ["N", 0.0, 0.0, 0.1823], ["N", 0.1667, 0.3333, 0.1823], ["N", 0.3333, 0.6667, 0.1823], ["N", 0.3333, 0.1667, 0.1823], ["N", 0.5, 0.5, 0.1823], ["N", 0.6667, 0.8333, 0.1823], ["N", 0.5, 0.0, 0.1823], ["N", 0.6667, 0.3333, 0.1823], ["N", 0.8333, 0.6667, 0.1823], ["N", 0.8333, 0.1667, 0.1823], ["Ga", 0.0, 0.5, 0.2246], ["Ga", 0.1667, 0.8333, 0.2246], ["Ga", 0.0, 0.0, 0.2246], ["Ga", 0.1667, 0.3333, 0.2246], ["Ga", 0.3333, 0.6667, 0.2246], ["Ga", 0.3333, 0.1667, 0.2246], ["Ga", 0.5, 0.5, 0.2246], ["Ga", 0.6667, 0.8333, 0.2246], ["Ga", 0.5, 0.0, 0.2246], ["Ga", 0.6667, 0.3333, 0.2246], ["Ga", 0.8333, 0.6667, 0.2246], ["Ga", 0.8333, 0.1667, 0.2246], ["N", 0.1667, 0.6667, 0.2385], ["N", 0.3333, 1.0, 0.2385], ["N", 0.1667, 0.1667, 0.2385], ["N", 0.3333, 0.5, 0.2385], ["N", 0.5, 0.8333, 0.2385], ["N", 0.5, 0.3333, 0.2385], ["N", 0.6667, 0.6667, 0.2385], ["N", 0.8333, 1.0, 0.2385], ["N", 0.6667, 0.1667, 0.2385], ["N", 0.8333, 0.5, 0.2385], ["N", 0.0, 0.8333, 0.2385], ["N", 1.0, 0.3333, 0.2385], ["H", 0.3333, 1.0, 0.2605], ["H", 0.1667, 0.1667, 0.2605], ["H", 0.3333, 0.5, 0.2605], ["H", 0.5, 0.8333, 0.2605], ["H", 0.6667, 0.6667, 0.2605], ["H", 0.6667, 0.1667, 0.2605], ["H", 0.8333, 0.5, 0.2605], ["H", 0.0, 0.8333, 0.2605], ["H", 1.0, 0.3333, 0.2605], ["O", 0.1257, 0.7551, 0.9595], ["O", 0.6503, 0.2135, 0.7688], ["O", 0.0064, 0.1918, 0.7841], ["O", 0.5517, 0.2936, 0.7355], ["B", 0.1044, 0.9262, 0.7807], ["O", 0.3007, 0.3105, 0.6874], ["B", 0.5908, 0.1989, 0.6625], ["O", 0.8222, 0.6438, 0.9644], ["O", 0.9116, 0.4596, 0.8993], ["O", 0.3581, 0.4442, 0.7313], ["O", 0.0453, 0.0028, 0.7885], ["O", 0.0582, 0.8077, 0.8453], ["B", 0.6487, 0.678, 0.7598], ["B", 0.2622, 0.086, 0.7458], ["O", 0.2532, 0.6821, 0.7988], ["B", 0.0142, 0.4978, 0.6676], ["O", 0.7581, 0.4607, 0.6882], ["B", 0.3315, 0.7862, 0.8175], ["O", 0.5256, 0.1228, 0.9395], ["O", 0.3948, 0.6808, 0.6442], ["O", 0.1378, 0.7104, 0.9104], ["O", 0.4612, 0.2938, 0.9336], ["O", 0.3729, 0.6419, 0.9631], ["O", 0.588, 0.6783, 0.8337], ["B", 0.4079, 0.9933, 0.943], ["O", 0.1376, 0.6239, 0.6662], ["O", 0.4364, 0.2773, 0.8038], ["B", 0.992, 0.336, 0.9587], ["O", 0.618, 0.5456, 0.756], ["O", 0.6527, 0.3334, 0.6455], ["B", 0.5596, 0.9448, 0.79], ["B", 0.5416, 0.6376, 0.8062], ["O", 0.6827, 0.8521, 0.9609], ["O", 0.8974, 0.9876, 0.7224], ["B", 0.4106, 0.5803, 0.6586], ["B", 0.7509, 0.906, 0.9357], ["O", 0.8363, 0.0855, 0.6857], ["O", 0.1954, 0.8497, 0.6455], ["O", 0.6298, 0.7289, 0.7853], ["O", 0.5654, 0.5212, 0.9564], ["O", 0.1142, 0.9995, 0.6805], ["O", 0.3402, 0.093, 0.7193], ["O", 0.5955, 0.1573, 0.8406], ["O", 0.3896, 0.6638, 0.8564], ["O", 0.0554, 0.987, 0.9622], ["B", 0.7363, 0.4675, 0.6593], ["B", 0.9686, 0.7587, 0.715], ["O", 0.948, 0.4341, 0.6432], ["O", 0.8698, 0.2978, 0.7904], ["B", 0.7397, 0.1876, 0.7855], ["O", 0.6914, 0.18, 0.6768], ["O", 0.505, 0.3535, 0.8509], ["O", 0.2051, 0.4575, 0.8971], ["O", 0.2742, 0.8118, 0.8425], ["B", 0.7078, 0.5744, 0.9465], ["Hf", 0.2298, 0.6313, 0.8812], ["B", 0.1484, 0.5708, 0.7846], ["O", 0.4847, 0.0821, 0.645], ["O", 0.0812, 0.8099, 0.7948], ["O", 0.9333, 0.9032, 0.6447], ["O", 0.1151, 0.4384, 0.7919], ["B", 0.9879, 0.8938, 0.6705], ["B", 0.5552, 0.2555, 0.944], ["O", 0.5002, 0.2107, 0.6854], ["O", 0.9221, 0.7982, 0.7383], ["B", 0.6269, 0.9032, 0.8908], ["B", 0.0067, 0.7432, 0.8193], ["B", 0.1299, 0.674, 0.7382], ["B", 0.8388, 0.8564, 0.7334], ["B", 0.7962, 0.499, 0.8284], ["O", 0.6763, 0.4294, 0.8127], ["O", 0.8122, 0.4511, 0.854], ["O", 0.873, 0.2103, 0.9612], ["B", 0.5279, 0.7083, 0.856], ["O", 0.1777, 0.3189, 0.6452], ["O", 0.051, 0.7008, 0.719], ["O", 0.9798, 0.4614, 0.9598], ["O", 0.391, 0.4572, 0.9201], ["O", 0.7412, 0.558, 0.9199], ["B", 0.3529, 0.8141, 0.7114], ["O", 0.2609, 0.2827, 0.8836], ["O", 0.1234, 0.3546, 0.9616], ["O", 0.7441, 0.0662, 0.6392], ["O", 0.0321, 0.8332, 0.9234], ["O", 0.8688, 0.9055, 0.9276], ["O", 0.1611, 0.1982, 0.8202], ["B", 0.2617, 0.2822, 0.659], ["B", 0.7562, 0.1111, 0.6671], ["B", 0.2024, 0.8868, 0.8471], ["O", 0.0566, 0.5371, 0.8577], ["O", 0.6674, 0.3446, 0.9602], ["O", 0.2972, 0.8481, 0.6869], ["B", 0.8144, 0.0397, 0.7134], ["O", 0.367, 0.553, 0.6867], ["O", 0.6921, 0.955, 0.916], ["B", 0.4698, 0.4202, 0.9348], ["O", 0.7153, 0.0374, 0.7317], ["O", 0.7, 0.7786, 0.7379], ["O", 0.4719, 0.5109, 0.6462], ["O", 0.6177, 0.7895, 0.8778], ["B", 0.1614, 0.8261, 0.9308], ["O", 0.2705, 0.0223, 0.8533], ["O", 0.7775, 0.5834, 0.6441], ["O", 0.2727, 0.2003, 0.7559], ["O", 0.2695, 0.7247, 0.7314], ["O", 0.7965, 0.3627, 0.7312], ["O", 0.4707, 0.8785, 0.8125], ["O", 0.2893, 0.9525, 0.928], ["B", 0.5843, 0.0689, 0.858], ["Hf", 0.3043, 0.2145, 0.8479], ["B", 0.9987, 0.3093, 0.7891], ["O", 0.9292, 0.7744, 0.6873], ["B", 0.985, 0.9096, 0.9386], ["O", 0.4937, 0.8911, 0.7119], ["B", 0.5784, 0.9415, 0.7362], ["O", 0.3061, 0.1927, 0.6451], ["O", 0.9619, 0.4405, 0.6941], ["O", 0.0797, 0.5906, 0.7615], ["B", 0.2811, 0.393, 0.8996], ["B", 0.0774, 0.1351, 0.7975], ["O", 0.5139, 0.9054, 0.7622], ["O", 0.6902, 0.0557, 0.7956], ["Hf", 0.4276, 0.3947, 0.7677], ["O", 0.4184, 0.9136, 0.9646], ["B", 0.8353, 0.4179, 0.704], ["B", 0.5442, 0.35, 0.8233], ["Hf", 0.3019, 0.0419, 0.6728], ["B", 0.4724, 0.2076, 0.7143], ["B", 0.2032, 0.7615, 0.6658], ["B", 0.3878, 0.7034, 0.9391], ["O", 0.3946, 0.746, 0.9138], ["O", 0.1923, 0.9563, 0.7569], ["O", 0.5705, 0.9777, 0.8771], ["O", 0.4247, 0.5192, 0.7982], ["B", 0.6747, 0.2961, 0.7457], ["Hf", 0.9415, 0.5907, 0.9302], ["B", 0.3413, 0.4368, 0.7029], ["B", 0.9285, 0.4821, 0.8699], ["O", 0.8946, 0.6182, 0.815]]}, "structure_after_r2scan": {"lattice_angstrom": [[9.567, 5.524, 0.0], [-9.567, 5.524, 0.0], [0.0, 0.0, 46.251]], "sites_fractional": [["Ga", 0.9997, 0.496, 0.606], ["Ga", 0.1699, 0.8329, 0.6059], ["Ga", 0.9958, 0.9909, 0.609], ["Ga", 0.167, 0.3305, 0.6065], ["Ga", 0.3429, 0.6677, 0.6073], ["Ga", 0.3316, 0.1729, 0.6056], ["Ga", 0.4988, 0.5035, 0.6076], ["Ga", 0.6671, 0.8385, 0.6026], ["Ga", 0.5052, 0.0168, 0.6084], ["Ga", 0.6695, 0.3383, 0.6048], ["Ga", 0.8312, 0.6614, 0.6079], ["Ga", 0.8329, 0.1648, 0.606], ["N", 0.1719, 0.6656, 0.5943], ["N", 0.3336, 0.0046, 0.5932], ["N", 0.1594, 0.1592, 0.5928], ["N", 0.3321, 0.4987, 0.5918], ["N", 0.5027, 0.8461, 0.5936], ["N", 0.5009, 0.3379, 0.5929], ["N", 0.6675, 0.6703, 0.5935], ["N", 0.837, 0.9989, 0.5921], ["N", 0.6698, 0.1725, 0.592], ["N", 0.8366, 0.5005, 0.5914], ["N", 0.9999, 0.8266, 0.5935], ["N", 0.0007, 0.3296, 0.5928], ["Ga", 0.1674, 0.6662, 0.5512], ["Ga", 0.3337, 0.001, 0.5508], ["Ga", 0.1649, 0.1652, 0.5508], ["Ga", 0.3329, 0.4995, 0.5505], ["Ga", 0.4996, 0.8356, 0.5506], ["Ga", 0.5, 0.3342, 0.5506], ["Ga", 0.6669, 0.6662, 0.5506], ["Ga", 0.8353, 0.0007, 0.5502], ["Ga", 0.6668, 0.1672, 0.5503], ["Ga", 0.834, 0.5003, 0.5501], ["Ga", 0.9996, 0.8324, 0.5512], ["Ga", 0.0003, 0.3326, 0.5507], ["N", 0.0, 0.5, 0.5366], ["N", 0.1667, 0.8333, 0.5366], ["N", 0.0, 0.0, 0.5366], ["N", 0.1667, 0.3333, 0.5366], ["N", 0.3333, 0.6667, 0.5366], ["N", 0.3333, 0.1667, 0.5366], ["N", 0.5, 0.5, 0.5366], ["N", 0.6667, 0.8333, 0.5366], ["N", 0.5, 0.0, 0.5366], ["N", 0.6667, 0.3333, 0.5366], ["N", 0.8333, 0.6667, 0.5366], ["N", 0.8333, 0.1667, 0.5366], ["Ga", 0.0, 0.5, 0.4943], ["Ga", 0.1667, 0.8333, 0.4943], ["Ga", 0.0, 0.0, 0.4943], ["Ga", 0.1667, 0.3333, 0.4943], ["Ga", 0.3333, 0.6667, 0.4943], ["Ga", 0.3333, 0.1667, 0.4943], ["Ga", 0.5, 0.5, 0.4943], ["Ga", 0.6667, 0.8333, 0.4943], ["Ga", 0.5, 0.0, 0.4943], ["Ga", 0.6667, 0.3333, 0.4943], ["Ga", 0.8333, 0.6667, 0.4943], ["Ga", 0.8333, 0.1667, 0.4943], ["N", 0.1667, 0.6667, 0.4805], ["N", 0.3333, 1.0, 0.4805], ["N", 0.1667, 0.1667, 0.4805], ["N", 0.3333, 0.5, 0.4805], ["N", 0.5, 0.8333, 0.4805], ["N", 0.5, 0.3333, 0.4805], ["N", 0.6667, 0.6667, 0.4805], ["N", 0.8333, 1.0, 0.4805], ["N", 0.6667, 0.1667, 0.4805], ["N", 0.8333, 0.5, 0.4805], ["N", 0.0, 0.8333, 0.4805], ["N", 1.0, 0.3333, 0.4805], ["Ga", 0.1667, 0.6667, 0.4382], ["Ga", 0.3333, 1.0, 0.4382], ["Ga", 0.1667, 0.1667, 0.4382], ["Ga", 0.3333, 0.5, 0.4382], ["Ga", 0.5, 0.8333, 0.4382], ["Ga", 0.5, 0.3333, 0.4382], ["Ga", 0.6667, 0.6667, 0.4382], ["Ga", 0.8333, 1.0, 0.4382], ["Ga", 0.6667, 0.1667, 0.4382], ["Ga", 0.8333, 0.5, 0.4382], ["Ga", 0.0, 0.8333, 0.4382], ["Ga", 1.0, 0.3333, 0.4382], ["N", 0.0, 0.5, 0.4243], ["N", 0.1667, 0.8333, 0.4243], ["N", 0.0, 0.0, 0.4243], ["N", 0.1667, 0.3333, 0.4243], ["N", 0.3333, 0.6667, 0.4243], ["N", 0.3333, 0.1667, 0.4243], ["N", 0.5, 0.5, 0.4243], ["N", 0.6667, 0.8333, 0.4243], ["N", 0.5, 0.0, 0.4243], ["N", 0.6667, 0.3333, 0.4243], ["N", 0.8333, 0.6667, 0.4243], ["N", 0.8333, 0.1667, 0.4243], ["Ga", 0.0, 0.5, 0.382], ["Ga", 0.1667, 0.8333, 0.382], ["Ga", 0.0, 0.0, 0.382], ["Ga", 0.1667, 0.3333, 0.382], ["Ga", 0.3333, 0.6667, 0.382], ["Ga", 0.3333, 0.1667, 0.382], ["Ga", 0.5, 0.5, 0.382], ["Ga", 0.6667, 0.8333, 0.382], ["Ga", 0.5, 0.0, 0.382], ["Ga", 0.6667, 0.3333, 0.382], ["Ga", 0.8333, 0.6667, 0.382], ["Ga", 0.8333, 0.1667, 0.382], ["N", 0.1667, 0.6667, 0.3682], ["N", 0.3333, 1.0, 0.3682], ["N", 0.1667, 0.1667, 0.3682], ["N", 0.3333, 0.5, 0.3682], ["N", 0.5, 0.8333, 0.3682], ["N", 0.5, 0.3333, 0.3682], ["N", 0.6667, 0.6667, 0.3682], ["N", 0.8333, 1.0, 0.3682], ["N", 0.6667, 0.1667, 0.3682], ["N", 0.8333, 0.5, 0.3682], ["N", 0.0, 0.8333, 0.3682], ["N", 1.0, 0.3333, 0.3682], ["H", 0.3333, 1.0, 0.3461], ["H", 0.1667, 0.1667, 0.3461], ["H", 0.3333, 0.5, 0.3461], ["H", 0.5, 0.8333, 0.3461], ["H", 0.6667, 0.6667, 0.3461], ["H", 0.6667, 0.1667, 0.3461], ["H", 0.8333, 0.5, 0.3461], ["H", 0.0, 0.8333, 0.3461], ["H", 1.0, 0.3333, 0.3461], ["Ga", 0.0007, 0.5005, 0.0004], ["Ga", 0.1568, 0.8242, 0.9981], ["Ga", 0.0009, 0.9993, 0.9995], ["Ga", 0.1615, 0.336, 0.9988], ["Ga", 0.3347, 0.6658, 0.9998], ["Ga", 0.3331, 0.1641, 0.0047], ["Ga", 0.5058, 0.5057, 0.9989], ["Ga", 0.6694, 0.8388, 0.9998], ["Ga", 0.4954, 0.9915, 0.9984], ["Ga", 0.672, 0.3325, 0.9998], ["Ga", 0.8324, 0.6669, 0.0036], ["Ga", 0.8361, 0.1679, 0.9993], ["N", 0.1674, 0.665, 0.0139], ["N", 0.328, 0.9936, 0.0127], ["N", 0.1682, 0.1703, 0.013], ["N", 0.3358, 0.4972, 0.0125], ["N", 0.5009, 0.8332, 0.0145], ["N", 0.5013, 0.3346, 0.0127], ["N", 0.6646, 0.6693, 0.0143], ["N", 0.8378, 0.0034, 0.0139], ["N", 0.6625, 0.1604, 0.0123], ["N", 0.8335, 0.4983, 0.0147], ["N", 0.9996, 0.8333, 0.0149], ["N", 0.9984, 0.3348, 0.0158], ["Ga", 0.1666, 0.6661, 0.0557], ["Ga", 0.3324, 0.9971, 0.0559], ["Ga", 0.1653, 0.1676, 0.056], ["Ga", 0.3334, 0.4995, 0.0552], ["Ga", 0.5002, 0.8334, 0.056], ["Ga", 0.5013, 0.3351, 0.0561], ["Ga", 0.6658, 0.6676, 0.0563], ["Ga", 0.8341, 0.0008, 0.0557], ["Ga", 0.6663, 0.1651, 0.0552], ["Ga", 0.8342, 0.4994, 0.0565], ["Ga", 0.0009, 0.834, 0.0564], ["Ga", 0.9996, 0.3336, 0.0566], ["N", 0.0, 0.5, 0.07], ["N", 0.1667, 0.8333, 0.07], ["N", 0.0, 0.0, 0.07], ["N", 0.1667, 0.3333, 0.07], ["N", 0.3333, 0.6667, 0.07], ["N", 0.3333, 0.1667, 0.07], ["N", 0.5, 0.5, 0.07], ["N", 0.6667, 0.8333, 0.07], ["N", 0.5, 0.0, 0.07], ["N", 0.6667, 0.3333, 0.07], ["N", 0.8333, 0.6667, 0.07], ["N", 0.8333, 0.1667, 0.07], ["Ga", 0.0, 0.5, 0.1123], ["Ga", 0.1667, 0.8333, 0.1123], ["Ga", 0.0, 0.0, 0.1123], ["Ga", 0.1667, 0.3333, 0.1123], ["Ga", 0.3333, 0.6667, 0.1123], ["Ga", 0.3333, 0.1667, 0.1123], ["Ga", 0.5, 0.5, 0.1123], ["Ga", 0.6667, 0.8333, 0.1123], ["Ga", 0.5, 0.0, 0.1123], ["Ga", 0.6667, 0.3333, 0.1123], ["Ga", 0.8333, 0.6667, 0.1123], ["Ga", 0.8333, 0.1667, 0.1123], ["N", 0.1667, 0.6667, 0.1261], ["N", 0.3333, 1.0, 0.1261], ["N", 0.1667, 0.1667, 0.1261], ["N", 0.3333, 0.5, 0.1261], ["N", 0.5, 0.8333, 0.1261], ["N", 0.5, 0.3333, 0.1261], ["N", 0.6667, 0.6667, 0.1261], ["N", 0.8333, 1.0, 0.1261], ["N", 0.6667, 0.1667, 0.1261], ["N", 0.8333, 0.5, 0.1261], ["N", 0.0, 0.8333, 0.1261], ["N", 1.0, 0.3333, 0.1261], ["Ga", 0.1667, 0.6667, 0.1685], ["Ga", 0.3333, 1.0, 0.1685], ["Ga", 0.1667, 0.1667, 0.1685], ["Ga", 0.3333, 0.5, 0.1685], ["Ga", 0.5, 0.8333, 0.1685], ["Ga", 0.5, 0.3333, 0.1685], ["Ga", 0.6667, 0.6667, 0.1685], ["Ga", 0.8333, 1.0, 0.1685], ["Ga", 0.6667, 0.1667, 0.1685], ["Ga", 0.8333, 0.5, 0.1685], ["Ga", 0.0, 0.8333, 0.1685], ["Ga", 1.0, 0.3333, 0.1685], ["N", 0.0, 0.5, 0.1823], ["N", 0.1667, 0.8333, 0.1823], ["N", 0.0, 0.0, 0.1823], ["N", 0.1667, 0.3333, 0.1823], ["N", 0.3333, 0.6667, 0.1823], ["N", 0.3333, 0.1667, 0.1823], ["N", 0.5, 0.5, 0.1823], ["N", 0.6667, 0.8333, 0.1823], ["N", 0.5, 0.0, 0.1823], ["N", 0.6667, 0.3333, 0.1823], ["N", 0.8333, 0.6667, 0.1823], ["N", 0.8333, 0.1667, 0.1823], ["Ga", 0.0, 0.5, 0.2246], ["Ga", 0.1667, 0.8333, 0.2246], ["Ga", 0.0, 0.0, 0.2246], ["Ga", 0.1667, 0.3333, 0.2246], ["Ga", 0.3333, 0.6667, 0.2246], ["Ga", 0.3333, 0.1667, 0.2246], ["Ga", 0.5, 0.5, 0.2246], ["Ga", 0.6667, 0.8333, 0.2246], ["Ga", 0.5, 0.0, 0.2246], ["Ga", 0.6667, 0.3333, 0.2246], ["Ga", 0.8333, 0.6667, 0.2246], ["Ga", 0.8333, 0.1667, 0.2246], ["N", 0.1667, 0.6667, 0.2385], ["N", 0.3333, 1.0, 0.2385], ["N", 0.1667, 0.1667, 0.2385], ["N", 0.3333, 0.5, 0.2385], ["N", 0.5, 0.8333, 0.2385], ["N", 0.5, 0.3333, 0.2385], ["N", 0.6667, 0.6667, 0.2385], ["N", 0.8333, 1.0, 0.2385], ["N", 0.6667, 0.1667, 0.2385], ["N", 0.8333, 0.5, 0.2385], ["N", 0.0, 0.8333, 0.2385], ["N", 1.0, 0.3333, 0.2385], ["H", 0.3333, 1.0, 0.2605], ["H", 0.1667, 0.1667, 0.2605], ["H", 0.3333, 0.5, 0.2605], ["H", 0.5, 0.8333, 0.2605], ["H", 0.6667, 0.6667, 0.2605], ["H", 0.6667, 0.1667, 0.2605], ["H", 0.8333, 0.5, 0.2605], ["H", 0.0, 0.8333, 0.2605], ["H", 1.0, 0.3333, 0.2605], ["O", 0.1178, 0.7678, 0.9607], ["O", 0.6717, 0.2474, 0.7718], ["O", 0.0266, 0.2321, 0.7824], ["O", 0.5692, 0.3051, 0.7351], ["B", 0.1021, 0.9491, 0.7793], ["O", 0.3072, 0.3161, 0.688], ["B", 0.6029, 0.2085, 0.6632], ["O", 0.816, 0.652, 0.9646], ["O", 0.9109, 0.4776, 0.8978], ["O", 0.3559, 0.4494, 0.7321], ["O", 0.0366, 0.0255, 0.7809], ["O", 0.0723, 0.8419, 0.8497], ["B", 0.6513, 0.6911, 0.7613], ["B", 0.2751, 0.0948, 0.746], ["O", 0.2643, 0.7186, 0.8014], ["B", 0.0319, 0.5111, 0.6684], ["O", 0.773, 0.472, 0.6885], ["B", 0.3446, 0.8219, 0.82], ["O", 0.4667, 0.1324, 0.9594], ["O", 0.4152, 0.6868, 0.6436], ["O", 0.127, 0.726, 0.9116], ["O", 0.4581, 0.3087, 0.9329], ["O", 0.3579, 0.6685, 0.9614], ["O", 0.5912, 0.7061, 0.8352], ["B", 0.3815, 0.0017, 0.9468], ["O", 0.16, 0.6328, 0.6669], ["O", 0.4419, 0.3025, 0.8068], ["B", 0.9893, 0.3414, 0.9583], ["O", 0.6174, 0.5571, 0.7573], ["O", 0.6661, 0.3424, 0.6459], ["B", 0.5756, 0.9762, 0.7925], ["B", 0.5458, 0.6581, 0.8079], ["O", 0.6709, 0.8753, 0.9621], ["O", 0.9044, 0.9892, 0.7216], ["B", 0.4249, 0.584, 0.6588], ["B", 0.7384, 0.9243, 0.9365], ["O", 0.8668, 0.1232, 0.6892], ["O", 0.2098, 0.8557, 0.6463], ["O", 0.6354, 0.7443, 0.7866], ["O", 0.5603, 0.5327, 0.9561], ["O", 0.1276, 0.0049, 0.6816], ["O", 0.3559, 0.1009, 0.7201], ["O", 0.6122, 0.1989, 0.8395], ["O", 0.3927, 0.6873, 0.8584], ["O", 0.0386, 0.9994, 0.9618], ["B", 0.7496, 0.4771, 0.6597], ["B", 0.9769, 0.7691, 0.7152], ["O", 0.9619, 0.4493, 0.6441], ["O", 0.8866, 0.3284, 0.7955], ["B", 0.7574, 0.2195, 0.7893], ["O", 0.7029, 0.1925, 0.6785], ["O", 0.5063, 0.379, 0.8539], ["O", 0.2007, 0.4782, 0.8989], ["O", 0.2891, 0.8481, 0.845], ["B", 0.703, 0.5861, 0.9463], ["Hf", 0.2378, 0.6574, 0.884], ["B", 0.1627, 0.6087, 0.7867], ["O", 0.4975, 0.0904, 0.6455], ["O", 0.0942, 0.8586, 0.7996], ["O", 0.9459, 0.9178, 0.6456], ["O", 0.1306, 0.4757, 0.7928], ["B", 0.9991, 0.9042, 0.6713], ["B", 0.5352, 0.2703, 0.9495], ["O", 0.5108, 0.2219, 0.6855], ["O", 0.9202, 0.7956, 0.7385], ["B", 0.6269, 0.9448, 0.8916], ["B", 0.0128, 0.792, 0.8235], ["B", 0.1466, 0.7017, 0.7391], ["B", 0.842, 0.8599, 0.7337], ["B", 0.7983, 0.5528, 0.8298], ["O", 0.6758, 0.4782, 0.815], ["O", 0.8253, 0.4954, 0.8528], ["O", 0.8689, 0.2164, 0.9612], ["B", 0.5323, 0.7423, 0.8568], ["O", 0.1865, 0.3256, 0.6455], ["O", 0.0709, 0.7239, 0.7181], ["O", 0.9764, 0.4669, 0.9596], ["O", 0.3945, 0.4762, 0.9178], ["O", 0.7336, 0.5677, 0.9198], ["B", 0.3737, 0.8292, 0.7129], ["O", 0.2519, 0.3053, 0.8818], ["O", 0.1195, 0.3579, 0.9617], ["O", 0.7801, 0.0952, 0.642], ["O", 0.0151, 0.8404, 0.9246], ["O", 0.8492, 0.9113, 0.9279], ["O", 0.1564, 0.1927, 0.8183], ["B", 0.2693, 0.2875, 0.6595], ["B", 0.784, 0.139, 0.6696], ["B", 0.2167, 0.9204, 0.8504], ["O", 0.0683, 0.5721, 0.8582], ["O", 0.6625, 0.3546, 0.9606], ["O", 0.3214, 0.8589, 0.687], ["B", 0.8334, 0.0577, 0.7153], ["O", 0.382, 0.5604, 0.687], ["O", 0.6853, 0.9838, 0.918], ["B", 0.4687, 0.4374, 0.933], ["O", 0.7355, 0.0551, 0.734], ["O", 0.7041, 0.7901, 0.7392], ["O", 0.4803, 0.509, 0.6464], ["O", 0.6225, 0.838, 0.8767], ["B", 0.1436, 0.8361, 0.9317], ["O", 0.2855, 0.0557, 0.8573], ["O", 0.7887, 0.5929, 0.6445], ["O", 0.296, 0.2109, 0.7573], ["O", 0.2854, 0.7443, 0.7329], ["O", 0.815, 0.3812, 0.7322], ["O", 0.4852, 0.9112, 0.8149], ["O", 0.2719, 0.9693, 0.9305], ["B", 0.5964, 0.1149, 0.8584], ["Hf", 0.3057, 0.2378, 0.8473], ["B", 0.0159, 0.345, 0.7906], ["O", 0.9354, 0.7846, 0.6877], ["B", 0.9669, 0.9182, 0.9388], ["O", 0.5141, 0.9048, 0.7144], ["B", 0.5981, 0.9619, 0.7387], ["O", 0.3125, 0.1967, 0.6457], ["O", 0.9787, 0.457, 0.695], ["O", 0.094, 0.6322, 0.7639], ["B", 0.2777, 0.4143, 0.8988], ["B", 0.0763, 0.1518, 0.7944], ["O", 0.5319, 0.9353, 0.7646], ["O", 0.7069, 0.0856, 0.7983], ["Hf", 0.4296, 0.4114, 0.7699], ["O", 0.42, 0.9103, 0.9593], ["B", 0.8514, 0.4324, 0.7048], ["B", 0.5491, 0.3837, 0.8263], ["Hf", 0.3147, 0.0488, 0.6738], ["B", 0.4873, 0.218, 0.7147], ["B", 0.2236, 0.7706, 0.6667], ["B", 0.3878, 0.7762, 0.9439], ["O", 0.3876, 0.7812, 0.9155], ["O", 0.1899, 0.9643, 0.756], ["O", 0.5801, 0.031, 0.8795], ["O", 0.4276, 0.5391, 0.8], ["B", 0.6927, 0.3166, 0.7469], ["Hf", 0.9332, 0.5961, 0.9299], ["B", 0.3479, 0.4424, 0.7036], ["B", 0.9378, 0.515, 0.8687], ["O", 0.8851, 0.6826, 0.8186]]}, "definitions": "The barrier for holes is the channel's valence edge less the insulator's, and that for electrons is the insulator's conduction edge less the channel's. By our own rule, the glass's valence edge passes over one filled level for every 20 anions, which in oxides usually puts it 0.2 to 0.7 eV under the highest, and with nitrogen can put it further. Its conduction edge passes over up to as many empty levels that are spread over fewer than ten atoms.", "notes_on_the_results": {"known_limit": "Against 12 measured cases on GaN and SiC, ten of this method's conduction edges were within about 0.8 eV, as often high as low. MgO's was about 3 eV too low, and that of an oxide of Al and Ti 1.5 eV too high. So a change in the barrier for electrons between insulators was no better than predicting none. "}, "run_times": ["r²SCAN and HSE06 on the channel's crystal (4 atoms): 11 s on 16 vCPUs (Intel Xeon).", "melt, quench and vibrations of the glass with PET-MAD, 6 runs (125 atoms): 3,006 to 3,530 s each on 4 vCPUs (AMD EPYC, Intel Xeon).", "r²SCAN relaxation of the glass in the DFT code, 6 runs (125 atoms): 363 to 659 s each on 16 vCPUs (AMD EPYC).", "levels of the glass in the DFT code, once with HSE06 and twice with dielectric-dependent PBE0, 6 runs (125 atoms): 236 to 703 s each on 16 vCPUs (AMD EPYC, Intel Xeon).", "melt and quench of the insulator on the channel with PET-MAD, 10 runs (307 atoms): 1,235 to 3,859 s each on 16 vCPUs (AMD EPYC).", "r²SCAN relaxation of the stack in the DFT code, 10 runs (397 atoms): 432 to 1,212 s each on 16 vCPUs (AMD EPYC, Intel Xeon)."]}